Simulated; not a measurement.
{"formula": "AgGeO3", "space_group": "Pmma", "property": "orbital make-up of the electronic states", "method": {"name": "r²SCAN+rVV10, with Löwdin's projections of the states", "program": "our DFT code", "known_error": "In our tests on 61 crystals, our DFT code and VASP agreed within 0.05 eV on a centre and 1 point on a share nine times in ten, but another choice of orbitals often changes a share by 10 to 60% of itself, and typically moves a centre by 0.1 eV, or by 0.3 for an early metal's d and 0.7 for a metal's p."}, "notes": ["Our DFT code projects the states on free atoms' orbitals, made orthogonal by Löwdin's method, and our own script averages over energy, so counts and shares are approximate.", "A shell's centre is the mean energy of the middle 80% of its filled states, over all its element's atoms, and its marks are the means around their 10% and 90% points. Its count includes its share of the bonds, so a formally empty shell has one too.", "What a shell has below the lowest energy that is counted, as in the 2s bands of N, O and F, is left out, so its count can be short.", "Energies are from the valence-band top, and states are counted down to −12 eV, or −17 for Ge 4s. A shell may have gaps between its marks, so its centre is a mean and needn't be a level. Weight in a distant band can pull a mark far out, and the centre too.", "The shares of the highest filled and the lowest empty state are means over any states that are degenerate with them. Those within 0.3 eV can differ, since a flatter band nearby can outweigh that state.", "The rest of the states lies in shells that aren't named, such as most elements' outer s, or in no orbital, as between the atoms. Most metals' empty p shells aren't projected on, so their neighbours' counts and shares take in part of that weight.", "The remaining notes are on the crystal's structure and ground state.", "Without a U, the gap in r²SCAN+rVV10 of a compound with moments on an open d shell can be several times too narrow.", "r²SCAN+rVV10 can choose the wrong magnetic order, or give one to a crystal that really has none."], "caution": "The crystal's structure or ground state is in some doubt; see the notes after the results.", "structure": {"cell": {"a": 10.714, "b": 3.172, "c": 3.759}, "sites": [["Ag", "2a", 0, 0, 0], ["Ge", "2f", 0.25, 0.5, 0.4265], ["O", "2e", 0.25, 0, 0.6547], ["O", "4j", 0.1094, 0.5, 0.19]], "relaxed_in": "r²SCAN+rVV10", "starting_structure": "a calculated one from the Alexandria database"}, "values": {"filled_shells": {"Ag 4d": {"electrons_per_atom": 9.4, "centre_eV": -3.23, "lower_mark_eV": -5.6, "upper_mark_eV": -1.2}, "Ge 4s": {"electrons_per_atom": 0.6, "centre_eV": -8.55, "lower_mark_eV": -9.6, "upper_mark_eV": -5.0}, "Ge 4p": {"electrons_per_atom": 1.0, "centre_eV": -5.37, "lower_mark_eV": -7.0, "upper_mark_eV": -2.4}, "O 2p": {"electrons_per_atom": 5.0, "centre_eV": -3.72, "lower_mark_eV": -7.0, "upper_mark_eV": -1.3}}, "shares_within_0.3_eV_of_the_valence_band_top_percent": {"O 2p": 47, "Ag 4d": 43, "Ge 4p": 2, "Ge 4s": 1, "the rest": 7}, "shares_within_0.3_eV_of_the_conduction_band_bottom_percent": {"Ag 4d": 47, "O 2p": 44, "Ge 4p": 2, "Ge 4s": 1, "the rest": 6}, "shares_of_the_highest_filled_state_percent": {"O 2p": 54, "Ag 4d": 39, "Ge 4p": 1, "Ge 4s": 1, "the rest": 5}, "shares_of_the_lowest_empty_state_percent": {"Ag 4d": 48, "O 2p": 40, "Ge 4p": 3, "Ge 4s": 2, "the rest": 7}}, "ground_state": {"method": "r²SCAN+rVV10", "program": "our DFT code", "energy_above_hull_meV_per_atom": 145, "magnetic_order": "antiferromagnetic"}, "notes_on_the_results": {"notes": ["The remaining notes are on the crystal's structure and ground state.", "The crystal's relaxation moved far from the starting structure.", "Started from a learned potential's guess instead, DFT relaxes the crystal into another form, with space group Pmma and 12.67 Å³ per atom, which is 10 meV per atom lower.", "Another structure of this formula, one from the Materials Project in space group Pmma too but with its atoms arranged differently, lies 40 meV per atom below the crystal."]}, "run_times": {"this_property": ["Our DFT code, r²SCAN+rVV10 single point with density of states (20 atoms, 120 k-points, 810-point k-mesh for the density of states, spin-polarised): 44 s on 16 vCPUs (AMD EPYC)."]}}